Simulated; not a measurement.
{"formula": "LiEuPSe4", "space_group": "Ama2", "property": "relaxed structure and ground state", "method": {"name": "optB88-vdW", "program": "VASP 6.6.1", "in_general": "The crystal is relaxed with density functional theory in VASP, a plane-wave PAW code, using optB88-vdW, a nonlocal van der Waals functional, with spin. DFT starts from a learned potential's guess (PET-MAD or PET-OMat) where that lies near the starting structure, and from the starting structure too where the guess goes far. A few collinear magnetic orders are tried wherever a moment survives, and the relaxation keeps the starting symmetry unless such an order lowers it. All this is at 0 K, for perfectly ordered crystals, without zero-point energy, spin–orbit coupling or a Hubbard U. VASP gives the energies, forces and stresses, and our own optimiser moves the atoms and the cell, with the stress corrected for the finite cutoff.", "caveats": ["The ground state's runs didn't search the filling of the open d or f shell, so a state of lower energy, perhaps with a gap, may have been missed."]}, "caution": "Some of these results are doubtful; see the notes after them.", "structure": {"cell": {"a": 9.772, "b": 9.875, "c": 7.361}, "sites": [["Li", "4a", 0, 0, 0], ["Eu", "4a", 0, 0, 0.4722], ["P", "4b", 0.25, 0.2096, 0.9832], ["Se", "4b", 0.25, 0.0199, 0.163], ["Se", "4b", 0.25, 0.3938, 0.1641], ["Se", "8c", 0.055, 0.2092, 0.8154]], "relaxed_in": "optB88-vdW", "starting_structure": "a calculated one from the Materials Project", "before_relaxation": {"space_group": "Ama2", "cell": {"a": 9.713, "b": 10.012, "c": 7.593}, "sites": [["Li", "4a", 0, 0, 0], ["Eu", "4a", 0, 0, 0.4746], ["P", "4b", 0.25, 0.2159, 0.9989], ["Se", "4b", 0.25, 0.0291, 0.1695], ["Se", "4b", 0.25, 0.3995, 0.1691], ["Se", "8c", 0.0569, 0.213, 0.8348]]}}, "values": {"volume_Å3_per_atom": 25.37, "density_g_per_cm3": 4.73, "formation_energy_eV_per_atom": -0.926, "band_gap_eV": 0.06, "least_direct_gap_eV": 0.08, "magnetic_order": "antiferromagnetic", "net_spin_moment_μB_per_formula_unit": 0.0, "largest_atomic_spin_moment_μB": 6.75}, "notes_on_the_results": {"notes": ["Relaxed LiEuPSe₄: space group Ama2, 14 atoms in the primitive cell, 25.37 Å³ per atom, 4.73 g/cm³", "Neighbours: Li has 4 Se (2 at 2.53 and 2 at 2.73 Å) and 1 Eu at 3.48 Å [LiSe₄, with angles of 89, 115, 119 and 128°]. Eu has 8 Se at 3.01 to 3.34 Å and 1 Li at 3.48 Å. P has 4 Se (1 at 2.25, 2 at 2.27 and 1 at 2.29 Å). Se1 has 1 P at 2.29 Å, 2 Li at 2.73 Å and 2 Eu at 3.34 Å. Se2 has 1 P at 2.25 Å and 2 Eu at 3.01 Å. Se3 has 1 P at 2.27 Å, 1 Li at 2.53 Å and 2 Eu at 3.14 and 3.31 Å.", "Formation energy: −0.926 eV per atom, from bcc Li (space group Im-3m), bcc Eu (space group Im-3m, antiferromagnetic in optB88-vdW), black P (space group Cmce; measured enthalpies usually start from red P or else from white P, which lies higher) and trigonal Se (space group P3_121).", "Magnetism: antiferromagnetic, with no net moment. Spins are opposed in all of the Eu–Eu pairs at 4.89 Å and in none at 6.16 Å. The spins form alternating (100) layers, 4.9 Å apart. The pairs that Se bridges at over 140° are Eu–Se–Eu at 6.16 Å (145°), all parallel. The moments within atomic spheres, whose radii are about 0.4 of each atom's shortest bond and so grow with it, are Eu ±6.75 μB.", "This is the lowest state found from nine collinear starts. On the structure relaxed from parallel spins, rougher runs with fewer k-points give the states these energies in meV per Eu, by the share of Eu–Eu pairs that are opposed: none at 4.89 Å and all at 6.16 Å, −6.2; this order (all at 4.89 Å and none at 6.16 Å), −5.8; half at 4.89 Å and all at 6.16 Å, −4.8; half at 4.89 Å and half at 6.16 Å, −4.4; parallel, 0. With the full k-points, and relaxed only where that promised a gain, this state lies 4.1 meV per Eu below parallel spins. Relaxing this order promised next to no gain, so its structure is the one to which the parallel start relaxed. The order that is lowest in the list has no final run to set against this one, so the pattern of the opposed spins is in doubt. The list leaves out further states, from −3.8 up.", "Band gap (optB88-vdW): 0.06 eV, indirect, from a point near k = (0.44, 0.1, 0.29) to the zone-boundary point k = (0, 1, 0). The least direct gap is 0.08 eV, at the zone-boundary point k = (0, 1, 0). But optB88-vdW puts europium's filled 4f states too high, so the real gap may be much wider. Here k is in the reciprocal axes of the conventional cell."], "on_the_method": {"caveats": ["The least direct gap is 0.08 eV, at the zone-boundary point k = (0, 1, 0). But optB88-vdW puts europium's filled 4f states too high, so the real gap may be much wider.", "Relaxing this order promised next to no gain, so its structure is the one to which the parallel start relaxed. The order that is lowest in the list has no final run to set against this one, so the pattern of the opposed spins is in doubt."]}}, "run_times": {"this_calculation": ["VASP, optB88-vdW single point, 9 runs (14 atoms, spin-polarised): from 65 s (16 k-points, light settings) to 5.7 min (144 k-points) on 16 vCPUs, summing to 32 min.", "VASP, optB88-vdW single point, 7 runs (28 atoms, spin-polarised, light settings): from 6.4 min (48 k-points) to 12 min (64 k-points) on 32 vCPUs, summing to 55 min.", "The learned potential PET-OMat, finite-difference Hessian to precondition DFT's relaxation (14 atoms): 11 s on 4 vCPUs (Intel Xeon).", "VASP, optB88-vdW relaxation (14 atoms, 63 k-points, spin-polarised, 5 steps): 16 min on 16 vCPUs (AMD EPYC).", "VASP, optB88-vdW single point with band energies (14 atoms, 144 k-points, bands at 164 k-points, spin-polarised): 17 min on 16 vCPUs (AMD EPYC).", "Together these used 46 vCPU-hours."]}}